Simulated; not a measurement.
{"property": "binding of a point defect to a dislocation", "host": "GaN", "host_structure": "wurtzite", "dislocation": "threading mixed (a+c) dislocation", "burgers_vector": "1/3⟨11-23⟩, 6.08 Å long", "line": "[0001]", "glide_plane": "{1-100}", "form": "a bonding from a further search, split or spread over 8 Å", "defect": "Si in place of Ga", "series": ["Substitutes for Ga, and its vacancy, at the threading mixed (a+c) dislocation in GaN, by defect", "Si in place of Ga at the dislocations of GaN, by dislocation"], "definition": "The defect's energy in the perfect crystal less that at its best place found at the core, each over the same cell without it, so that a positive value means attraction. The defect is defined by the atoms added and removed, and may take any shape. The main value has the Fermi level at the middle of each method's own gap, and on each side the charge that HSE06 makes stable there, among those found. The cores' own bands keep their filling.", "cell": "A periodic cell of 672 atoms, 10.4 Å long along the line, has two straight dislocations of opposite sign. Each lies 17 Å from the nearest other, and the cell was strained to cancel its mean stress, except along the line. One dislocation takes the defect.", "method": "Plane-wave PAW DFT in our DFT code, at 0 K, with no vibrations or spin–orbit coupling. Every run has a cutoff of 330 eV (the middle of its fade, and below the program's default for many elements) and Gaussian smearing of 0.01 eV. r²SCAN relaxed the structures, at its own lattice. The values in HSE06 and a dielectric-dependent r²SCAN hybrid (18.4% exact exchange, which is 1/ε∞ in r²SCAN) are single points on those. Each supercell's energy follows our DFT code's search for lower electronic states, magnetic ones included. The reference is a perfect supercell of 672 atoms with the same length along the line. Forces are under 0.02 eV/Å, at the k-point (¼, ¼, ¼). Charged cells have Kumagai and Oba's correction, with r²SCAN's static permittivity (a mean of 9.9), and the two cells are aligned by the potential at the atoms farthest from the cores. A charge counts only where our own test finds its carriers bound to the defect, and not spread through the cell or along a core. A carrier that only a hybrid's own relaxation would trap is missed.", "search": "At the core the learned potential PET-MAD made 64 relaxations, from unlike sites and from random leaps. At each charge of the main search another learned potential relaxed 44 starts. DFT relaxed 18 structures: the lowest of those and some sites picked for their strain or bonding, and at other charges its own lowest and some with a bond opened. The perfect crystal was searched likewise, with 3 in DFT.", "known_errors": "This kind of calculation missed its small check against measurements. In Si, r²SCAN binds neutral O 44% and neutral B 90% more strongly than measured, and neutral Au 53% more weakly, though measurements average over sites. A weaker check of sites, mostly against images of nitride alloys, passed with 9 of 10: in eight cases in GaN, AlN and diamond (four from one experiment) r²SCAN puts the solute on the observed side of the core, as its size alone would, and in GaN it picks the dislocation that gathers more Al, but not the one that gathers more Mg. Binding energies in other hosts, and the charge levels, are unchecked. In 15 repeats, a cell with 1.8 times the atoms changed r²SCAN's binding by 0.025 eV (3%) on average, and by up to 0.08 eV (20%) for a charged dopant in GaAs. In 5, a longer line changed it by 0.016 eV (1%) on average. In 29 random cases, two searches from different seeds, one twice as wide and neither with exchanges of atoms, gave main values within 0.05 eV in 25. For a vacancy and an interstitial in SiC they differed by 0.6 and 0.7 eV (19 and 66%). In 6 cases the energy at some charge differed by over 0.1 eV, so the other charges and the levels are less sure. On 67 bindings in 14 semiconductors, r²SCAN in VASP differed by 0.024 eV (2%) on average, and at most by 0.18 eV (43%), for Cu in InP. That leaves out five in which VASP ended in another spin state, and those in which it gave no value. In 58 tests of r²SCAN, PBEsol and RPBE on small cells, these settings gave forces within 0.5% of those at 600 eV with the default cores.", "doubts": ["Some of these results are doubtful; see the notes after them."], "charge": {"at_the_core": 1, "in_the_perfect_crystal": 1}, "binding_energy_eV": {"dielectric-dependent r²SCAN hybrid": 1.17}, "charge_levels": {"about": "Transitions between the charges that count, in eV above the perfect crystal's valence edge, so with no shallow, hydrogen-like ones. HSE06 has only the charges that r²SCAN makes stable in or near its gap, at the core or in the crystal. The core's are given only within the window in which the clean core stays neutral, as judged by the clean array's bands and by opening or forming a bond to trap two carriers, with like trials of one.", "r²SCAN": {"crystal's_gap": 2.37, "in_the_perfect_crystal": "none found", "at_the_core": {"+1/−1": 1.9}}, "HSE06": {"crystal's_gap": 3.21, "in_the_perfect_crystal": "none found", "at_the_core": {"+1/−1": 2.48}}}, "structures_in_r²SCAN": {"about": "Of the main states. Atoms are given in Å from the guest, with z along the line, and at the core y normal to {1-100}. The crystal's nearest neighbours are 1.95 Å apart. A Löwdin charge depends on its basis, and suits only a comparison of the two places.", "clean_core": {"period_ang": 5.18, "in_5.18_ang_of_line": {"rings_of_3_4_5_or_7_atoms": {"4": 2}, "atoms_without_their_four_usual_neighbours": {"Ga bonded to 3 N": 2, "N bonded to 3 Ga": 2}}, "shortest_and_longest_bonds_ang": {"Ga–N": [1.84, 2.31]}, "least_and_greatest_bond_angle_deg": [81, 143]}, "at_the_core": {"ang_from_the_core's_middle": 2.2, "side": "away from the extra half-plane (stretched)", "clean_site's_Voronoi_volume_percent_over_the_crystal's": 1.9, "clean_site's_neighbours": {"N": 4}, "electron's_potential_energy_at_the_clean_site_over_the_far_atoms'_eV": 0.29, "nearest_atoms": "4 N at 1.71–1.82 Å", "ang_off_its_site": 0.2, "host_atoms_that_moved_over_0.3_bonds": 0, "Lowdin_charge_e": 1.47, "moment_added_to_the_cell_muB": 0.0, "charge_correction_eV": 0.04, "atoms": ["Si 0.00 0.00 0.00", "N 0.21 -1.68 -0.26", "N -0.07 0.08 1.73", "N 1.24 0.92 -0.81", "N -1.54 0.71 -0.66", "Ga 0.43 -1.92 -2.10", "Ga 1.34 1.06 2.38", "Ga -1.05 -2.86 0.51", "Ga -3.08 -0.24 0.11", "Ga -1.63 0.81 2.52", "Ga -1.62 0.75 -2.63", "Ga -1.79 2.62 -0.28", "Ga 1.32 1.03 -2.74", "N -0.02 -0.19 -3.21", "Ga 3.06 0.95 -0.35"]}, "in_the_perfect_crystal": {"nearest_atoms": "4 N at 1.78–1.79 Å", "ang_off_its_site": 0.0, "host_atoms_that_moved_over_0.3_bonds": 0, "Lowdin_charge_e": 1.46, "moment_added_to_the_cell_muB": 0.0, "charge_correction_eV": 0.06, "atoms": ["Si 0.00 0.00 0.00", "N 1.45 -0.84 -0.59", "N 0.00 1.68 -0.59", "N -1.46 -0.84 -0.59", "N 0.00 0.00 1.79", "Ga 1.60 -0.92 2.57", "Ga 0.00 1.85 2.57", "Ga -1.60 -0.92 2.57", "Ga 1.57 -0.91 -2.60", "Ga 0.00 1.82 -2.60", "Ga -1.58 -0.91 -2.60", "Ga 3.17 0.02 0.01", "Ga 1.57 -2.76 0.01", "Ga 1.60 2.74 0.01", "Ga -1.57 -2.76 0.01", "Ga -1.60 2.74 0.01", "Ga -3.17 0.02 0.01", "N 0.00 0.00 -3.25"]}}, "notes_on_the_results": {"doubts": ["Atoms over two bonds from the defect moved by up to 0.5 Å, so the core has shifted or been rebuilt, and the value holds for one defect in each 10 Å of line."]}, "run_times": ["r²SCAN relaxation of the host alone in the dipole's cell, with a search for lower electronic states, in our DFT code (672 atoms): 1,044 s on 32 vCPUs (AMD EPYC).", "a search of a defect's sites and shapes, with the learned potential PET-MAD, 2 runs (672 atoms): 153 to 358 s each on 16 vCPUs (AMD EPYC).", "r²SCAN relaxation of the defect in the dipole's cell, with a search for lower electronic states, in our DFT code, 15 runs (672 atoms): 897 to 3,839 s each on 32 vCPUs (AMD EPYC, Intel Xeon).", "relaxations with a learned potential, and not DFT, 7 runs (672 atoms): 5 to 21 s each on one shared H100.", "r²SCAN relaxation of the defect in the dipole's cell, with a search for lower electronic states, in our DFT code, 3 runs (672 atoms): 46 to 61 s each on one H100.", "r²SCAN relaxation of the host after the guest has left, in the dipole's cell, with a search for lower electronic states, in our DFT code, 4 runs (672 atoms): 1,125 to 1,197 s each on 32 vCPUs (AMD EPYC).", "HSE06 single point of the defect in the dipole's cell, with a search for lower electronic states, in our DFT code, 2 runs (672 atoms): 82 to 83 s each on one H200.", "HSE06 single point of the host alone in the dipole's cell, with a search for lower electronic states, in our DFT code (672 atoms): 86 s on one H100.", "r²SCAN relaxation of carriers that the clean core traps, in the dipole's cell, with a search for lower electronic states, in our DFT code, 10 runs (672 atoms): 954 to 6,471 s each on 32 vCPUs (AMD EPYC, Intel Xeon).", "HSE06 single point of carriers that the clean core traps, in the dipole's cell, with a search for lower electronic states, in our DFT code, which lacked memory, which ended unfinished: 1,293 s on 60 vCPUs (Intel Xeon).", "HSE06 single point of carriers that the clean core traps, in the dipole's cell, with a search for lower electronic states, in our DFT code (672 atoms): 4,823 s on 32 vCPUs (Intel Xeon).", "dielectric-dependent r²SCAN hybrid single point of the defect in the dipole's cell, with a search for lower electronic states, in our DFT code (672 atoms): 111 s on one H200.", "dielectric-dependent r²SCAN hybrid single point of the host alone in the dipole's cell, with a search for lower electronic states, in our DFT code (672 atoms): 103 s on one H200.", "r²SCAN relaxation of the host alone in the perfect supercell, with a search for lower electronic states, in our DFT code (672 atoms): 531 s on 32 vCPUs (AMD EPYC).", "r²SCAN relaxation of the defect in the perfect supercell, with a search for lower electronic states, in our DFT code, 3 runs (672 atoms): 647 to 833 s each on 32 vCPUs (AMD EPYC).", "HSE06 single point of the defect in the perfect supercell, with a search for lower electronic states, in our DFT code (672 atoms): 81 s on one H100.", "HSE06 single point of the host alone in the perfect supercell, with a search for lower electronic states, in our DFT code (672 atoms): 81 s on one H100.", "dielectric-dependent r²SCAN hybrid single point of the defect in the perfect supercell, with a search for lower electronic states, in our DFT code (672 atoms): 98 s on one H200.", "dielectric-dependent r²SCAN hybrid single point of the host alone in the perfect supercell, with a search for lower electronic states, in our DFT code (672 atoms): 99 s on one H200."]}